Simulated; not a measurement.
{"formula": "Ca3Mn2Ge3O12", "space_group": "I4_1/a", "property": "a calculation that gave no result", "of": {"calculation": "magnetocrystalline anisotropy", "settings": {"functional": "r2SCAN", "self-consistent": false}}, "method": {"name": "magnetocrystalline anisotropy, for the crystal as relaxed in r²SCAN+U (U = 1.7 eV on Mn)", "program": "dft"}, "notes": ["The remaining notes are on the crystal's structure and ground state.", "In our tests on oxides, the gap in r²SCAN with a U missed measured ones by 0.5 eV on average, and was about as often too wide as too narrow.", "r²SCAN+U can choose the wrong magnetic order, or give one to a crystal that really has none."], "structure": {"origin_choice": 2, "cell": {"a": 12.323, "c": 12.368}, "sites": [["Ca", "8e", 0, 0.25, 0.3722], ["Ca", "16f", 0.1251, 0.0027, 0.7503], ["Mn", "8c", 0, 0, 0], ["Mn", "8d", 0, 0, 0.5], ["Ge", "4a", 0, 0.25, 0.125], ["Ge", "4b", 0, 0.25, 0.625], ["Ge", "16f", 0.1251, 0.4962, 0.7583], ["O", "16f", 0.0321, 0.4459, 0.8564], ["O", "16f", 0.0357, 0.0501, 0.3377], ["O", "16f", 0.0482, 0.1492, 0.0358], ["O", "16f", 0.0521, 0.3467, 0.5326], ["O", "16f", 0.1438, 0.0373, 0.5455], ["O", "16f", 0.1623, 0.4696, 0.0599]], "relaxed_in": "r²SCAN+U (U = 1.7 eV on Mn)", "starting_structure": "a measured one from the Crystallography Open Database"}, "ground_state": {"method": "r²SCAN+U", "program": "dft", "energy_above_hull_meV_per_atom": 0, "magnetic_order": "antiferromagnetic"}, "notes_on_the_results": {"notes": ["The anisotropy is not settled, since the spins' response to spin–orbit coupling comes out unstable. An unstable response may be the method's fault, or the calculated collinear order may be no minimum."]}, "run_times": {"this_calculation": ["r²SCAN single point with force-theorem magnetic anisotropy, stopped by an error, 2 runs (80 atoms, 16 k-points, spin-polarised): 7.0 to 8.6 min each on 16 vCPUs (AMD EPYC).", "r²SCAN single point with force-theorem magnetic anisotropy, stopped by an error (80 atoms, 16 k-points, spin-polarised): 6.7 min on 32 vCPUs (AMD EPYC).", "Together these used 7.7 vCPU-hours."]}}